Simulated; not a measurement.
{"formula": "Na3AsS3", "space_group": "P2_13", "property": "lattice thermal conductivity", "of": {"temperature_K": 600}, "method": {"name": "the phonons' Boltzmann equation with three-phonon, four-phonon and isotope scattering, and wave-like tunnelling between branches, on forces from r²SCAN", "program": "The DFT code, phono3py 4.13 and FourPhonon 1.3, with our own scripts for the force constants", "known_error": "In our tests near 300 K, some in PBEsol, crystals that were too anharmonic for this method or had imaginary modes came out at 0.3 to 4 times the measured value."}, "notes": ["Wavevectors q are in the reciprocal axes of the conventional cell.", "The remaining notes are on the crystal's structure and ground state.", "The gap in r²SCAN is typically 20 to 30% too narrow, by our tests."], "caution": "Some of these results are doubtful; see the notes after them.", "structure": {"cell": {"a": 8.533}, "sites": [["Na", "4a", 0.0814, 0.0814, 0.0814], ["Na", "4a", 0.3115, 0.3115, 0.3115], ["Na", "4a", 0.8183, 0.8183, 0.8183], ["As", "4a", 0.5278, 0.5278, 0.5278], ["S", "12b", 0.0016, 0.2245, 0.3948]], "relaxed_in": "r²SCAN", "starting_structure": "a measured one from the Crystallography Open Database"}, "values": {"conductivity_W_per_m_K": null}, "ground_state": {"method": "r²SCAN", "program": "dft", "energy_above_hull_meV_per_atom": 0, "magnetic_order": "none"}, "notes_on_the_results": {"notes": ["The conductivity isn't settled, since in displacements as large as thermal motion's at 600 K the cubic forces are 35.3% of the harmonic ones, and we trust force constants of the lattice at rest only up to 30%. The fitted force constants give no imaginary phonon.", "Its phonons' widths are on average 18.7% of their frequencies, counting none as over 100%, where we trust this perturbation theory only up to 8%. Without four-phonon scattering, whose calculated rates are unsure once they are so high, the mean width would be 7.8%. The solution itself came to 0.46 W/(m K), as a mean over directions. That and the figures below may be far off, and count as no values. In our tests, crystals that were too anharmonic mostly came out at 0.4 to 0.9 times their measured conductivities, but CuI at 4 times. The force constants were fitted to the forces in 50 randomly displaced supercells, with Born charges found by perturbation theory with r²SCAN.", "The heat capacity is 1.83 MJ/(m³ K). In displacements as large as classical thermal motion's, the cubic forces are 35% of the harmonic ones. The strongest bonds set that figure, which says little of a loosely held atom. Over all the modes, most of which carry little heat, the phonons' widths are on average 18.7% of their frequencies, and would be 7.8% without four-phonon scattering. Four-phonon collisions make 22% of the scattering of those that carry the heat.", "Half of the heat is carried by phonons below 36 cm⁻¹, and nine tenths below 83, in a spectrum that reaches 377 and whose widest gap runs from 241 to 322. Half is carried by free paths of over 3.4 nm, in modes that hold 0.47% of the heat capacity. Half is carried by phonons that are faster than 2.2 km/s, and half by those that live longer than 1.3 ps. These medians follow whichever modes still carry the heat, so more scattering can raise them.", "By frequency, in steps of 20 cm⁻¹ from zero, the shares of the heat are 21, 35, 29, 5, 2, 1, 1, 1 and 2%, with 4% above 180. By branch, counted from the lowest at each wavevector, the first 6 carry 24, 32, 24, 4, 3 and 1%, and the other 78 together 12%.", "These are the 8 modes with the largest shares of the heat on this mesh of 125 wavevectors, each with its number of equivalent wavevectors, its frequency, speed and lifetime, and their joint share: branch 2 at q = (1/5, 0, 0), ×6, 19 cm⁻¹, 2.3 km/s, 5.7 ps, 10.7%; branch 1 at q = (1/5, 0, 0), ×6, 18 cm⁻¹, 2.4 km/s, 5.2 ps, 10.1%; branch 3 at q = (1/5, 0, 0), ×6, 31 cm⁻¹, 3.7 km/s, 2.0 ps, 9.5%; branch 3 at q = (1/5, 1/5, 0), ×12, 44 cm⁻¹, 3.5 km/s, 1.3 ps, 9.4%; branch 2 at q = (1/5, 1/5, 0), ×12, 26 cm⁻¹, 2.3 km/s, 2.9 ps, 8.8%; branch 1 at q = (1/5, 1/5, 0), ×12, 24 cm⁻¹, 2.1 km/s, 1.6 ps, 4.1%; branch 3 at q = (1/5, 1/5, 1/5), ×8, 53 cm⁻¹, 3.1 km/s, 0.94 ps, 3.1%; branch 2 at q = (2/5, 1/5, 1/5), ×24, 43 cm⁻¹, 1.9 km/s, 0.91 ps, 2.8%. The modes nearest Γ also stand for the longer waves that the mesh misses, so their shares, and those of the lowest frequencies, depend on the mesh. The four-phonon rates are sampled at random, so the lifetime and share of a mode that is scattered mostly that way can be far off.", "It would be 13% higher without four-phonon scattering, the same with one isotope of each element, and the same by relaxation times. Tunnelling between modes gives 62% of it, or 0.29 W/(m K), which is left out of the shares of the heat above. Our own correction for the longest sound waves, which phono3py's mesh samples poorly, gives 8% of the conductivity. In grains of 100 nm, whose walls scatter every phonon, it is 0.45 W/(m K), or 98% as much. That includes 0.29 W/(m K) of tunnelling, which was calculated again with the walls' scattering added to the modes' widths. Of the heat in those grains, tunnelling aside, half is carried below 38 cm⁻¹ and nine tenths below 89, and the lowest three branches carry 79%. Tunnelling isn't calculated again for the mean values without four-phonon scattering and with one isotope of each element, but is held at 0.29 W/(m K).", "By the fitted force constants, the lowest optical mode at Γ is 68 cm⁻¹, with 47% of its kinetic energy on As, 33% on S and 20% on Na; and the lowest mode of the waves that double the cell, at X, is 44 cm⁻¹, moving the atoms mostly across the wavevector, with 39% of its kinetic energy on S, 33% on As and 28% on Na. A mode can be low because its atoms are heavy, so these shares needn't show which atom is held most loosely.", "At 600 K its phonons are strongly damped. Heat then also shifts their frequencies, which is left out, and can change the value by a third or more.", "A separate calculation of its harmonic spectrum, by frozen waves, found no imaginary mode at its own wavevectors.", "The remaining notes are on the crystal's structure and ground state.", "Learned potentials relaxed some other structures of this formula and put them higher, and DFT didn't calculate them, so one may still be lower."]}, "run_times": {"this_property": ["Drawing of randomly displaced supercells: 2 s on 4 vCPUs (AMD EPYC).", "r²SCAN single point, 54 runs: from 8 s (112 atoms, 2 k-points) to 56 s (140 atoms, 2×2×2 k-mesh) on 16 vCPUs (AMD EPYC), summing to 20 min.", "r²SCAN DFPT permittivity and Born charges with their ground state (28 atoms, 32 k-points, further k-points of its own for the field's response): 18 s on 16 vCPUs (AMD EPYC).", "phono3py and FourPhonon, phonon Boltzmann transport with three-phonon scattering and randomly sampled four-phonon processes, after a fit of force constants to given forces (28 atoms, 125 three-phonon q-points): 2.6 min on 16 vCPUs (AMD EPYC).", "Together these used 6.1 vCPU-hours."]}}